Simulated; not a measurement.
{"formula": "Co4Si", "space_group": "I4/m", "property": "optical response and colour of a metal", "method": {"name": "r²SCAN", "program": "dft", "known_error": "In our tests on 21 metals, its reflectance near 633 nm missed the measured one by 4 percentage points in the median, but by 19 to 28 in copper, TiN and AuAl₂, and in an earlier test by 38 in VN."}, "notes": ["The spectrum is that of independent particles, without local fields or spin–orbit coupling. The free electrons' damping isn't calculated, but taken as 0.1 eV. The transitions between bands are smeared by 0.1 eV, and their lifetimes, which would smooth peaks and dips, are left out.", "A reflectance is a flat surface's at normal incidence, and the colour is that of its mirror reflection in daylight. They and ε are means over polarisations. The film is free-standing and has that mean ε, and the sunlight is AM1.5G. The sphere is far smaller than the wavelength, and a value for a range is a mean over photon energy.", "These are the figures of the magnetic order that is given, and can change much with that order. The plasma energy and colour can be far off if the moments are false.", "The lowest plasmon is taken as the first energy at which ε₁ rises through zero with an ε₂ under 2, or under 5 if that zero is sharp. The strongest peak of energy loss can lie far higher. Over 8 eV ε₁ often grazes zero, so the plasmon can be many eV wide, and another zero could have counted. Its energy hasn't been tested against measurement.", "The remaining notes are on the crystal's structure and ground state.", "r²SCAN puts the magnetic metals Cr, Fe and Co too low in energy beside many of their compounds, so one that has been made can seem unstable, most of all where that element is among its competing phases.", "r²SCAN can give a metal moments that are too large, or that the real one lacks, and can choose the wrong order."], "caution": "The crystal's structure or ground state is in some doubt; see the notes after the results.", "values": {"unscreened_plasma_energy_of_free_electrons_eV": 6.38, "least_unscreened_plasma_energy_over_polarisations_eV": 6.25, "polarisation_of_plasmon_and_onset": "none, as they are those of the mean ε", "lowest_plasmon_eV": 20.2, "interband_onset_eV": null, "reflectance_percent": {"450 nm": 58, "550 nm": 61, "633 nm": 62, "650 nm": 62}, "permittivity_at_633_nm": {"ε1": -7.0, "ε2": 19}, "interband_ε2": {"0.5 eV": 79, "0.75 eV": 36, "1 eV": 29, "1.25 eV": 27, "1.5 eV": 23, "2 eV": 18, "3 eV": 10, "5 eV": 6.0}, "plasmonic_quality_−ε1/ε2_at_633_nm": 0.37, "colour_CIELAB": {"L*": 82, "a*": -1, "b*": 3, "C*": 3}, "sunlight_absorbed_by_an_opaque_piece_percent": 32, "daylight_through_a_10_nm_film_percent": 24, "width_of_hyperbolic_range_eV": 0.0, "absorption_of_a_small_sphere_in_water_um2_per_um3": {"400 to 700 nm": 18, "700 to 1350 nm": 4.4}, "mean_interband_ε2_from_800_to_2500_nm": 34}, "structure": {"cell": {"a": 5.488, "c": 3.594}, "sites": [["Co", "8h", 0.1972, 0.3969, 0], ["Si", "2a", 0, 0, 0]], "relaxed_in": "r²SCAN", "starting_structure": "a calculated one from the Alexandria database"}, "ground_state": {"method": "r²SCAN", "program": "dft", "energy_above_hull_meV_per_atom": 84, "magnetic_order": "ferromagnetic"}, "notes_on_the_results": {"notes": ["The free electrons' plasma energy is 6.38 eV (6.3 across c and 6.6 along c). The mean ε₁ first rises through zero at 4.97 eV, but with an ε₂ of 6.0 that is too damped to count as a plasmon. The lowest zero that is sharp, or has little loss, is the plasmon at 20.20 eV.", "Up to 8 eV, the mean ε₂ of the transitions between bands has a local peak of 7.5 at 6.2 eV. It is already over 1 at 0.3 eV, the lowest energy that is looked at, so no onset is given. A clear window, in which it stays under 1 just above the plasmon, is looked for only where the plasmon lies under 5 eV.", "At 633 nm, depending on the polarisation, it reflects 59% across c and 67% along c, a contrast of 7 points by the unrounded values.", "The absorption of a small sphere of it in water has no strong, clear peak between 0.5 and 5 eV, but rises to 65 μm² per μm³ by 5 eV. The sphere's plasmon needs ε₁ near −3.5 and a small ε₂.", "From 4.85 eV to 5.11 eV, ε₁ is negative for one polarisation and positive for another, and that is the widest of several such stretches. But to count as hyperbolic it has to be larger in size than ε₂ in both, and no such range is 0.05 eV wide. Within that stretch it comes nearest at 4.93 eV, where ε is −0.42 + 6.1i across c and 0.38 + 5.6i along c.", "The remaining notes are on the crystal's structure and ground state.", "Another structure of this formula, one from Alexandria in space group P-1, lies 11 meV per atom below the crystal."]}, "run_times": {"this_property": ["r²SCAN single point with independent-particle optics, with its SCF unconverged, 2 runs (5 atoms, 2,048 k-points, 39 empty bands, spin-polarised): 5.2 to 9.8 min each on 4 vCPUs (AMD EPYC).", "r²SCAN single point with independent-particle optics (5 atoms, 2,048 k-points, 39 empty bands, spin-polarised): 6.7 min on 16 vCPUs (AMD EPYC).", "Together these used 2.8 vCPU-hours."]}}